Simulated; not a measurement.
{"formula": "Cu2ZnSnS4", "space_group": "I-4", "property": "electronic permittivity and Born charges", "method": {"name": "HSE06 perturbation theory, with the ions held, on the structure from r²SCAN", "program": "dft", "known_error": "In our tests of HSE06 on 19 crystals without moments, the electronic permittivity was typically 2% from the measured one, and at worst 35% too low."}, "notes": ["The structure's stability wasn't tested in HSE06.", "The values leave out spin–orbit coupling.", "The remaining notes are on the crystal's structure and ground state.", "r²SCAN puts Cu's and Ag's filled d levels too high, so such a compound's gap is typically 0.6 to 1.1 eV too narrow, and can close."], "caution": "Some of these results are doubtful; see the notes after them.", "structure": {"cell": {"a": 5.414, "c": 10.821}, "sites": [["Cu", "2a", 0, 0, 0], ["Cu", "2c", 0, 0.5, 0.25], ["Zn", "2b", 0, 0, 0.5], ["Sn", "2d", 0, 0.5, 0.75], ["S", "8g", 0.2423, 0.2642, 0.3791]], "relaxed_in": "r²SCAN", "starting_structure": "a measured one from the Crystallography Open Database"}, "values": {"electronic_permittivity": null, "refractive_index": null, "principal_refractive_indices": null, "birefringence": null, "reflectance_below_the_gap": null, "electronic_polarisability_Å3_per_formula_unit": null, "electronic_permittivity_tensor": null, "born_charges_e": null}, "ground_state": {"method": "r²SCAN", "program": "dft", "energy_above_hull_meV_per_atom": 2, "magnetic_order": "none"}, "notes_on_the_results": {"notes": ["The numbers that follow are only as calculated, and are too unsure to count as results. The response to a field didn't converge with the k-points of our usual mesh, and no finer one was run.", "Electronic permittivity ε∞, with the ions held: 6.85 in the plane of a and b and 6.77 along c, with a mean of 6.83. Well below the gap and above the vibrations, the mean gives a refractive index of 2.612, and the birefringence is 0.016, with the lower index for a field along c.", "Born charges in e, as means over directions: Cu1 +0.79, Cu2 +0.79, Zn +2.09, Sn +3.18, S −1.71 (principal values −2.39, −1.54 and −1.20).", "Where the gap without exact exchange is narrow or closed, as it is here, HSE06's electronic permittivity can be far off."]}, "run_times": {"this_property": ["HSE06 single point (8 atoms, 4×4×4 k-mesh): 43 s on 16 vCPUs (AMD EPYC).", "HSE06 DFPT permittivity and Born charges with their ground state (8 atoms, 4×4×4 k-mesh): 13 min on 16 vCPUs (Intel Xeon).", "Together these used 3.7 vCPU-hours."]}}